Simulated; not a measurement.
{"formula": "Rb2KMoO4", "space_group": "C2", "property": "band gap", "method": {"name": "HSE06, without phonons or spin–orbit coupling", "program": "dft", "known_error": "In our one test on a magnet of a 4d or 5d metal HSE06's gap was about 2 eV wider than the measured one, and in 44 magnetic insulators of 3d metals it missed by 0.7 eV on average."}, "notes": ["Whether the gap is direct is judged in the zone of the magnetic cell, which is twice as large as the crystal's primitive cell and folds its bands.", "An atomic sphere holds only a third to three quarters of a 4d or 5d ion's spin.", "The remaining notes are on the crystal's structure and ground state.", "The gap in r²SCAN+U may be too narrow, but a U on Mo or W can also open a gap in a crystal that is really a metal.", "r²SCAN+U can choose the wrong magnetic order, or give one to a crystal that really has none.", "A U can give moments to a compound with one d electron that really has none, as it does the metal SrVO₃, and VO₂, whose ions really pair."], "caution": "Some of these results are doubtful; see the notes after them.", "values": {"band_gap_eV": 1.97, "gap_type": "indirect", "least_direct_gap_eV": 2.06, "sizes_of_the_largest_moments_within_atomic_spheres_μB": {"Mo": 0.4}}, "structure": {"cell": {"a": 8.453, "b": 7.445, "c": 6.655, "beta": 129.2}, "sites": [["Rb", "2a", 0, 0, 0], ["Rb", "2b", 0, 0.789, 0.5], ["K", "2a", 0, 0.5021, 0], ["Mo", "2b", 0, 0.3044, 0.5], ["O", "4c", 0.1727, 0.2038, 0.8269], ["O", "4c", 0.1755, 0.4363, 0.4844]], "relaxed_in": "r²SCAN+U (U = 2.7 eV on Mo)", "starting_structure": "a calculated one from the Alexandria database"}, "ground_state": {"method": "r²SCAN+U", "program": "dft", "energy_above_hull_meV_per_atom": 18, "band_gap_eV": 1.67, "magnetic_order": "antiferromagnetic", "kind_of_order_is_decided_in_this_method": false}, "notes_on_the_results": {"notes": ["HSE06 can hold up moments and open a false gap in a compound of a 4d or 5d metal that is really a metal, as many ruthenates and molybdates are.", "The remaining notes are on the crystal's structure and ground state.", "The crystal's relaxation began in space group I-4 with 8 atoms in the primitive cell, and didn't keep that symmetry.", "The lowest calculated mixture of competing phases rests on the fitted energy of Mo, with which that metal's compounds are usually off by 0.1 eV for each of its atoms, and seldom by over 0.3. Alloys and other metal-rich compounds of Mo are left out in r²SCAN+U, and one of them might lower the mixture.", "The magnetic order is undecided, since the lowest states are too close to rank with confidence.", "The gap depends on the order: in r²SCAN+U and on the same k-points, another state, with a net moment of 1.0 μB per formula unit, has a gap that is 0.09 eV narrower."]}, "run_times": {"this_property": ["HSE06 single point with band energies, 2 runs (16 atoms, 30 k-points, bands at 5 k-points, spin-polarised): 27 to 69 s each on 16 vCPUs.", "PBEsol+U single point, 2 runs (16 atoms, 8 k-points, spin-polarised): 10 to 12 s each on 4 vCPUs (Intel Xeon).", "PBEsol+U search for the lowest filling of the orbitals (16 atoms, 8 k-points, spin-polarised, light settings): 55 s on 4 vCPUs (Intel Xeon).", "Together these used 31 vCPU-minutes."]}}